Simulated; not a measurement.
{"formula": "Ba2Pt3AuSi4", "space_group": "P-4m2", "property": "Mössbauer parameters", "of": {"nucleus": "197Au"}, "method": {"name": "r²SCAN", "program": "dft", "known_error": "Those of linear gold(I) were 11 to 38% too small, and those of square-planar gold(III) up to 1.9 mm/s off, most of all where the measured one is near zero."}, "notes": ["Spin–orbit coupling is left out, which can move the gradients at and beside Pt and Au. In our tests it moved some heavy elements' by next to nothing, and Bi's in Bi₂Se₃ by over half.", "The line was fitted to shifts from −1.47 to +2.45 mm/s, so one outside that range may be further off."], "structure": {"cell": {"a": 4.441, "c": 10.139}, "sites": [["Ba", "2g", 0, 0.5, 0.2554], ["Pt", "1a", 0, 0, 0], ["Pt", "2g", 0, 0.5, 0.6143], ["Au", "1b", 0.5, 0.5, 0], ["Si", "1c", 0.5, 0.5, 0.5], ["Si", "1d", 0, 0, 0.5], ["Si", "2g", 0, 0.5, 0.8733]], "relaxed_in": "r²SCAN", "starting_structure": "a guess, made by putting other elements into a known structure and scaling its cell"}, "values": {"sites": {"Au": {"isomer_shift_mm_per_s": null, "quadrupole_splitting_mm_per_s": 0.75, "Vzz_1e21_V_per_m2": 7.04, "asymmetry": 0, "Vzz_axis": "along c"}}}, "ground_state": {"method": "r²SCAN", "program": "dft", "energy_above_hull_meV_per_atom": 142, "magnetic_order": "none"}, "notes_on_the_results": {"notes": ["The parameters are for atoms at rest. Velocities are for the γ ray of 77.3 keV. The splitting has the sign of eQVzz, for the ground level's tabulated quadrupole moment Q of +547 mb (Stone, IAEA, INDC(NDS)-0833, 2021).", "At Au the isomer shift comes out as +3.34 mm/s.", "By Löwdin's projections in the DFT code, Au's d orbitals hold 9.55 electrons, and dxy + dx²−y² − (dxz + dyz)/2 − dz² is 0.00, with z along the axis of Vzz. These counts move charge from anions to cations, so they compare only between sites with like neighbours, and to about 0.03 electron. A positive imbalance makes Vzz more positive, but uneven p orbitals, which aren't counted, often outweigh it.", "The isomer shift is against a source in Pt, from the density at the nucleus by a straight line that is fitted to the measured shifts of 12 sites. It misses those by nearly a fifth of their range, so the shift isn't given as a value."]}, "run_times": {"this_property": ["r²SCAN single point with electric field gradients (10 atoms, 1,960 k-points): 3.1 min on 4 vCPUs (Intel Xeon).", "r²SCAN single point with electric field gradients on a coarser k-mesh as a check (10 atoms, 968 k-points): 76 s on 4 vCPUs (Intel Xeon).", "r²SCAN single point (10 atoms, 432 k-points): 35 s on 4 vCPUs (AMD EPYC).", "Together these used 20 vCPU-minutes."]}}